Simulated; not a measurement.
{"formula": "FeNi14Pd", "space_group": "Amm2", "property": "relaxed structure and formation energy", "method": {"name": "r²SCAN", "program": "dft", "known_error": "On magnetic metals in our tests, it missed measured formation enthalpies by 0.08 eV per atom and volumes by 2% on average. Its competing phases and elements may have used any of our builds. Put on one zero, their energies agreed within 0.13 meV per atom in nine of ten, but about one magnetic run in fifty ended in another state."}, "notes": ["A learned potential took the relaxation's first steps, and DFT finished it. No distortion of lower symmetry was looked for, except any that an order of spins or orbitals brings, so the crystal may be unstable against one.", "The hull is built from a list of measured and predicted phases of these elements, in the same method. Most of those were relaxed by a learned potential and then loosely by DFT, which in a few left the potential's cell as it was.", "In our tests the cohesive energies of 22 transition metals missed by 0.4 eV per atom on average, and a compound carries its elements' errors in proportion.", "The states at the Fermi level are averaged over about 0.1 eV.", "A label such as Ni1 counts that element's sites, in the structure's order.", "The formation energy is relative to ferromagnetic bcc Fe, ferromagnetic fcc Ni and fcc Pd (ferromagnetic in r²SCAN, unlike the real metal; the moments lower that metal by about 10 meV per Pd atom).", "Our list of phases has no other structure of this formula, so none was compared.", "r²SCAN puts the magnetic metals Cr, Fe and Co too low in energy beside many of their compounds, so one that has been made can seem unstable, most of all where that element is among its competing phases. In our tests, the formation energies of CoSb, Co₂P, Zr₂Co, HfCo₂, FeGe, FeSi and Cr₃Si lay about 0.1 to 0.2 eV per atom above measured ones, but those of Pt's alloys with Cr or Fe (CrPt₃, FePt, FePt₃ and Fe₃Pt) lay about as far below.", "r²SCAN can give a metal moments that are too large, or that the real one lacks, and can choose the wrong order."], "values": {"formation_energy_eV_per_atom": 0.013, "energy_above_hull_meV_per_atom": 51, "cohesive_energy_eV_per_atom": 4.61, "band_gap_eV": 0.0, "states_at_fermi_level_per_eV_per_atom": 1.06, "unenhanced_sommerfeld_coefficient_mJ_per_K2_per_mol_of_atoms": 2.49, "density_g_per_cm3": 9.31, "volume_Å3_per_atom": 10.97, "magnetic_order": "ferromagnetic", "kind_of_order_is_decided_in_this_method": true, "net_moment_μB_per_formula_unit": 13.67, "dimensions_of_bonding": 3, "is_polar": true, "nearest_neighbours_Å": {"Ni–Ni": 2.44, "Fe–Ni": 2.48, "Ni–Pd": 2.49}, "neighbours": {"Fe": "10 Ni at 2.48 to 2.52 Å and 2 Pd at 2.50 Å [anticuboctahedron]", "Ni1, Ni2 and Ni6": "12 Ni at 2.44 to 2.50 Å [anticuboctahedron]", "Ni3": "11 Ni (2 at 2.48, 3 at 2.49 and 6 at 2.50 Å) and 1 Fe at 2.50 Å [cuboctahedron]", "Ni4": "11 Ni at 2.44 to 2.53 Å and 1 Pd at 2.54 Å [cuboctahedron]", "Ni5": "2 Fe at 2.48 and 2.51 Å, 8 Ni at 2.49 to 2.53 Å and 2 Pd at 2.49 Å [anticuboctahedron]", "Ni7": "10 Ni at 2.44 to 2.54 Å, 1 Fe at 2.52 Å and 1 Pd at 2.55 Å [cuboctahedron]", "Pd": "10 Ni (4 at 2.49, 2 at 2.54 and 4 at 2.55 Å) and 2 Fe at 2.50 Å [anticuboctahedron]"}, "lowest_mixture_of_other_formulas": [{"formula": "Ni", "share_of_atoms": 0.484}, {"formula": "FeNi8", "space_group": "I4/mmm", "share_of_atoms": 0.422, "formation_energy_eV_per_atom": -0.06, "structure_is_from": "Alexandria"}, {"formula": "FeNiPd4", "space_group": "Cmmm", "share_of_atoms": 0.094, "formation_energy_eV_per_atom": -0.137, "structure_is_by_analogy": true}], "energy_above_that_mixture_meV_per_atom": 51}, "structure": {"cell": {"a": 8.146, "b": 4.994, "c": 8.63}, "sites": [["Fe", "2a", 0, 0, 0], ["Ni", "2b", 0.5, 0, 0.1662], ["Ni", "2b", 0.5, 0, 0.6657], ["Ni", "4c", 0.2503, 0, 0.8328], ["Ni", "4c", 0.2556, 0, 0.3297], ["Ni", "4d", 0, 0.2491, 0.2486], ["Ni", "4e", 0.5, 0.2504, 0.9148], ["Ni", "8f", 0.256, 0.2454, 0.083], ["Pd", "2a", 0, 0, 0.4987]], "relaxed_in": "r²SCAN", "before_relaxation": {"source": "a calculated one from the Alexandria database", "space_group": "Amm2", "cell": {"a": 8.213, "b": 5.045, "c": 8.725}, "sites": [["Fe", "2a", 0, 0, 0], ["Ni", "2b", 0.5, 0, 0.1657], ["Ni", "2b", 0.5, 0, 0.6666], ["Ni", "4c", 0.2489, 0, 0.8329], ["Ni", "4c", 0.2557, 0, 0.3303], ["Ni", "4d", 0, 0.2489, 0.2486], ["Ni", "4e", 0.5, 0.249, 0.9157], ["Ni", "8f", 0.255, 0.2462, 0.0836], ["Pd", "2a", 0, 0, 0.499]]}}, "run_times": {"relaxation_and_ground_state": ["The learned potential PET-OMat, first guess at the structure, which DFT may not use (16 atoms): 12 s on 4 vCPUs (Intel Xeon).", "r²SCAN single point, 2 runs (16 atoms): 30 s (180 k-points, light settings) and 56 s (48 k-points, spin-polarised) on 4 vCPUs (Intel Xeon).", "r²SCAN single point, 10 runs (spin-polarised): from 12 s (16 atoms, 180 k-points, light settings) to 7.9 min (64 atoms, 120 k-points) on 16 vCPUs, summing to 21 min.", "r²SCAN relaxation, 4 runs (spin-polarised): from 55 s (32 atoms, 128 k-points, 6 steps) to 7.0 min (64 atoms, 64 k-points, 5 steps) on 16 vCPUs, summing to 12 min.", "r²SCAN single point, 2 runs (32 atoms, spin-polarised, light settings): 65 s (90 k-points) and 70 s (96 k-points) on 16 vCPUs (AMD EPYC).", "r²SCAN single point with band energies (16 atoms, 1,200 k-points, bands at 219 k-points, spin-polarised): 3.0 min on 16 vCPUs (Intel Xeon).", "Together these used 10 vCPU-hours."]}}